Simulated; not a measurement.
{"formula": "Ag2V4O11", "space_group": "C2/m", "property": "orbital make-up of the electronic states", "method": {"name": "r²SCAN, with Löwdin's projections of the states", "program": "our DFT code", "known_error": "In our tests on 61 crystals, our DFT code and VASP agreed within 0.05 eV on a centre and 1 point on a share nine times in ten, but another choice of orbitals often changes a share by 10 to 60% of itself, and typically moves a centre by 0.1 eV, or by 0.3 for an early metal's d and 0.7 for a metal's p."}, "notes": ["Our DFT code projects the states on free atoms' orbitals, made orthogonal by Löwdin's method, and our own script averages over energy, so counts and shares are approximate.", "A shell's centre is the mean energy of the middle 80% of its filled states, over all its element's atoms, and its marks are the means around their 10% and 90% points. Its count includes its share of the bonds, so a formally empty shell has one too.", "What a shell has below the lowest energy that is counted, as in the 2s bands of N, O and F, is left out, so its count can be short.", "Energies are from the valence-band top, and states are counted down to −12 eV. A shell may have gaps between its marks, so its centre is a mean and needn't be a level. Weight in a distant band can pull a mark far out, and the centre too.", "The shares of the highest filled and the lowest empty state are means over any states that are degenerate with them. Those within 0.3 eV can differ, since a flatter band nearby can outweigh that state.", "The rest of the states lies in shells that aren't named, such as most elements' outer s, or in no orbital, as between the atoms. Most metals' empty p shells aren't projected on, so their neighbours' counts and shares take in part of that weight.", "The remaining notes are on the crystal's structure and ground state.", "r²SCAN puts Cu's and Ag's filled d levels too high, so such a compound's gap is typically 0.8 to 1.5 eV too narrow, and can close."], "structure": {"cell": {"a": 15.269, "b": 3.542, "c": 9.444, "beta": 127.24}, "sites": [["Ag", "4i", 0.1166, 0, 0.725], ["V", "4i", 0.1461, 0, 0.1497], ["V", "4i", 0.3662, 0, 0.5776], ["O", "2a", 0, 0, 0], ["O", "4i", 0.1653, 0, 0.4093], ["O", "4i", 0.178, 0, 0.0167], ["O", "4i", 0.3186, 0, 0.3582], ["O", "4i", 0.3465, 0, 0.7821], ["O", "4i", 0.5006, 0, 0.312]], "relaxed_in": "r²SCAN", "starting_structure": "a measured one from the Crystallography Open Database"}, "values": {"filled_shells": {"Ag 4d": {"electrons_per_atom": 9.8, "centre_eV": -1.45, "lower_mark_eV": -3.6, "upper_mark_eV": -0.4}, "V 3d": {"electrons_per_atom": 2.9, "centre_eV": -4.21, "lower_mark_eV": -5.7, "upper_mark_eV": -1.6}, "O 2p": {"electrons_per_atom": 4.8, "centre_eV": -3.43, "lower_mark_eV": -5.5, "upper_mark_eV": -1.2}}, "shares_within_0.3_eV_of_the_valence_band_top_percent": {"Ag 4d": 56, "O 2p": 32, "V 3d": 9, "the rest": 3}, "shares_within_0.3_eV_of_the_conduction_band_bottom_percent": {"V 3d": 91, "O 2p": 8, "the rest": 1}, "shares_of_the_highest_filled_state_percent": {"Ag 4d": 50, "O 2p": 43, "V 3d": 5, "the rest": 2}, "shares_of_the_lowest_empty_state_percent": {"V 3d": 94, "O 2p": 5}}, "ground_state": {"method": "r²SCAN", "program": "our DFT code", "energy_above_hull_meV_per_atom": 4, "magnetic_order": "none"}, "run_times": {"this_property": ["Our DFT code, r²SCAN single point with density of states (17 atoms, 9×9×9 k-mesh, 17×17×17 k-mesh for the density of states): 2.6 min on 16 vCPUs (AMD EPYC)."]}}